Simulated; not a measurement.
{"formula": "MnRh3Ge2", "space_group": "P6_3/mmc", "property": "electric field gradients and quadrupole couplings", "method": {"name": "r²SCAN", "program": "dft", "known_error": "In our tests on 74 crystals, none a known magnet or with a U, 83 quadrupole couplings lay typically 10% from the measured ones, but small ones can be far off, and in four salts with nearly degenerate d orbitals Fe's Mössbauer splittings were mostly 1.6 to 3 times too large."}, "notes": ["The gradients are for atoms at rest. Vzz is the tensor's principal value of largest size. A coupling is the size of eQVzz/h, for the isotope's tabulated quadrupole moment Q (Stone, IAEA, INDC(NDS)-0833, 2021). A site's number counts its element's sites in the structure's order.", "The gradients are those of the magnetic state, whose order, uneven filling of the orbitals or slight distortion can give a site a gradient or an asymmetry that the structure's symmetry forbids. Where it makes a site's atoms differ, the largest is given. An NQR line leaves out the hyperfine field of that order, which would split it.", "The remaining notes are on the crystal's structure and ground state.", "r²SCAN can give a metal moments that are too large, or that the real one lacks, and can choose the wrong order."], "caution": "Some of these results are doubtful; see the notes after them.", "structure": {"cell": {"a": 4.197, "c": 11.43}, "sites": [["Mn", "2b", 0, 0, 0.25], ["Rh", "2a", 0, 0, 0], ["Rh", "4f", "1/3", "2/3", 0.1271], ["Ge", "4f", "1/3", "2/3", 0.598]], "relaxed_in": "r²SCAN", "starting_structure": "a calculated one from the Alexandria database"}, "values": {"sites": {"Mn": {"Vzz_1e21_V_per_m2": -0.92, "asymmetry": 0.0, "Vzz_axis": "along c (towards a neighbouring Rh)", "isotope": "55Mn", "quadrupole_coupling_size_MHz": 7.34, "highest_NQR_line_MHz": 2.2}, "Rh1": {"Vzz_1e21_V_per_m2": -1.5, "asymmetry": 0.0}, "Rh2": {"Vzz_1e21_V_per_m2": -1.39, "asymmetry": 0.0}, "Ge": {"Vzz_1e21_V_per_m2": 9.21, "asymmetry": 0.0, "isotope": "73Ge", "quadrupole_coupling_size_MHz": 43.7, "highest_NQR_line_MHz": 7.28}}}, "ground_state": {"method": "r²SCAN", "program": "dft", "energy_above_hull_meV_per_atom": 84, "magnetic_order": "antiferromagnetic"}, "notes_on_the_results": {"notes": ["At Mn, a coarser mesh of k-points changes the gradient by 8%.", "By Löwdin's projections, Mn's d orbitals hold 5.44 electrons, and dxy + dx²−y² − (dxz + dyz)/2 − dz² is −0.03, with z along the axis of Vzz. These counts move charge from anions to cations, so they compare only between sites with like neighbours, and to about 0.03 electron. A positive imbalance makes Vzz more positive, but uneven p orbitals, which aren't counted, often outweigh it.", "At Rh1, Rh2 and Ge, a coarser mesh of k-points may change the gradient by up to a quarter, or by 0.04 × 10²¹ V/m² where it is small."]}, "run_times": {"this_property": ["r²SCAN single point with electric field gradients, 2 runs (12 atoms, spin-polarised): 63 s (720 k-points) and 2.3 min (1,350 k-points) on 16 vCPUs (Intel Xeon).", "r²SCAN single point (12 atoms, 720 k-points, spin-polarised): 43 s on 16 vCPUs (Intel Xeon).", "Together these used 65 vCPU-minutes."]}}